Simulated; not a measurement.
{"formula": "K2LiPuBr6", "space_group": "P2_1/c", "property": "magnetic ground state among collinear orders", "method": {"name": "r²SCAN+U (U = 1 eV on Pu)", "program": "dft", "known_error": "Our tests don't give its error for the magnetic order of a compound of Np or Pu, and it can choose the wrong order, or give one to a crystal that really has none."}, "notes": ["The moments are spins alone, and a site's is that within a sphere whose radius is about 0.4 of its atom's shortest bond.", "The values with spin–orbit coupling rest on a further run, with no atom moved and the spins started along c. All the others leave it out. A small change in an actinide's spin doesn't show that the coupling matters little.", "The moments on plutonium are the spins alone, without the orbital moment, which opposes the spin and is usually as large or larger. The real moments on plutonium, and their order, may be quite different, or they may vanish. With five 5f electrons plutonium's real moment is about 1 μB at most, and with six it is zero, so a larger spin here doesn't mean a larger real moment.", "With spin–orbit coupling a gap in r²SCAN+U is usually too narrow, so it needn't be nearer the real one than the gap without."], "caution": "Some of these results are doubtful; see the notes after them.", "values": {"magnetic_order": "ferromagnetic", "kind_of_order_is_decided_in_this_method": false, "net_moment_μB_per_formula_unit": 5.0, "magnetisation_T": 0.18, "site_moments_μB": {"Pu": 4.8}, "with_spin_orbit": {"sizes_of_spin_moments_μB": {"Pu": 4.64}, "net_spin_moment_μB_per_formula_unit": 4.85}, "without_it_on_the_same_k_points": {"sizes_of_spin_moments_μB": {"Pu": 4.8}, "net_spin_moment_μB_per_formula_unit": 5.0}, "list_of_orders": [{"order": "parallel spins", "energy_meV_per_magnetic_atom": 0}, {"order": "spins opposed in all of the Pu–Pu pairs at 7.53 Å and all at 7.65 Å", "energy_meV_per_magnetic_atom": 0.0}, {"order": "spins opposed in none of the Pu–Pu pairs at 7.53 Å and half at 7.65 Å", "energy_meV_per_magnetic_atom": 0.1}, {"order": "spins opposed in all of the Pu–Pu pairs at 7.53 Å and half at 7.65 Å", "energy_meV_per_magnetic_atom": 0.1}]}, "structure": {"cell": {"a": 7.53, "b": 7.925, "c": 13.088, "beta": 124.35}, "sites": [["K", "4e", 0.2209, 0.0765, 0.7466], ["Li", "2a", 0, 0, 0], ["Pu", "2d", 0.5, 0, 0.5], ["Br", "4e", 0.1383, 0.2027, 0.4488], ["Br", "4e", 0.2553, 0.6958, 0.4508], ["Br", "4e", 0.3428, 0.0235, 0.2434]], "relaxed_in": "r²SCAN+U (U = 1 eV on Pu)", "starting_structure": "a calculated one from the Alexandria database"}, "ground_state": {"method": "r²SCAN+U", "program": "dft", "energy_above_hull_meV_per_atom": 24}, "notes_on_the_results": {"notes": ["By their coarse meshes of k-points, the list's energies can be several meV off.", "The magnetic order is undecided, since the lowest states are too close to rank with confidence. One of them has opposed spins and no net moment, and the values are for another. The spins lie 7.5 Å or more apart and hardly couple, so they would be paramagnetic at all but the lowest temperatures.", "This is the lowest state found from six collinear starts. The list's distances and energies, per Pu, are from rougher runs with fewer k-points, on the structure relaxed from parallel spins. The list leaves out further states, from +0.1 up.", "The electrons with a U may settle in several states, and this is the lowest that a search found in this cell."]}}